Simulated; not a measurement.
{"formula": "C27H27NO4", "space_group": "P1", "property": "effective masses", "method": {"name": "r²SCAN+rVV10 without spin–orbit coupling or phonons, as the bare bands' conductivity masses, averaged over each edge's carriers at 300 K", "program": "The DFT code and BoltzTraP2 26.3.1"}, "notes": ["A carrier's mass is the harmonic mean over directions.", "The distance to the next band is the least at one k-point, among the states within 0.1 eV of the edge.", "Values are capped at 50 mₑ. A heavier mass is only rough, and the interpolation's noise can make it far too light.", "Coordinates of k are in the reciprocal axes of the conventional cell.", "The remaining notes are on the crystal's structure and ground state.", "In a crystal of molecules, the gap in r²SCAN+rVV10 was typically 35 to 45% narrower than by G₀W₀ in our tests."], "structure": {"cell": {"a": 6.135, "b": 8.052, "c": 11.714, "alpha": 71.85, "beta": 83.71, "gamma": 68.13}, "sites": [["C", "1a", 0, 0, 0], ["C", "1a", 0.008, 0.054, 0.7773], ["C", "1a", 0.0475, 0.4219, 0.515], ["C", "1a", 0.0727, 0.4816, 0.9279], ["C", "1a", 0.057, 0.8841, 0.6221], ["C", "1a", 0.1047, 0.9461, 0.1118], ["C", "1a", 0.1355, 0.3397, 0.763], ["C", "1a", 0.1386, 0.4483, 0.057], ["C", "1a", 0.1324, 0.9632, 0.8998], ["C", "1a", 0.152, 0.9694, 0.6797], ["C", "1a", 0.1723, 0.8165, 0.5279], ["C", "1a", 0.3433, 0.8386, 0.127], ["C", "1a", 0.3702, 0.8528, 0.9172], ["C", "1a", 0.3703, 0.9826, 0.6401], ["C", "1a", 0.3874, 0.8325, 0.4886], ["C", "1a", 0.4732, 0.7891, 0.0303], ["C", "1a", 0.4854, 0.9161, 0.5454], ["C", "1a", 0.6677, 0.3903, 0.4277], ["C", "1a", 0.7103, 0.3325, 0.5504], ["C", "1a", 0.7132, 0.3826, 0.7905], ["C", "1a", 0.7365, 0.0128, 0.2426], ["C", "1a", 0.8127, 0.4685, 0.3476], ["C", "1a", 0.9003, 0.3475, 0.597], ["C", "1a", 0.9409, 0.2793, 0.7334], ["C", "1a", 0.937, 0.2417, 0.1462], ["C", "1a", 0.9703, 0.0378, 0.2064], ["C", "1a", 1.0033, 0.4833, 0.3919], ["H", "1a", 0.0152, 0.5617, 0.0892], ["H", "1a", 0.1196, 0.5423, 0.3304], ["H", "1a", 0.0847, 0.9879, 0.2847], ["H", "1a", 0.0967, 0.4864, 0.7119], ["H", "1a", 0.0916, 0.7519, 0.485], ["H", "1a", 0.2006, 0.4323, 0.5457], ["H", "1a", 0.2558, 0.2075, 0.9442], ["H", "1a", 0.3077, 0.2584, 0.7361], ["H", "1a", 0.3165, 0.4469, 0.0607], ["H", "1a", 0.4267, 0.7981, 0.2134], ["H", "1a", 0.4559, 0.044, 0.6825], ["H", "1a", 0.4784, 0.8138, 0.8438], ["H", "1a", 0.4794, 0.7784, 0.416], ["H", "1a", 0.5204, 0.3745, 0.3945], ["H", "1a", 0.5687, 0.3439, 0.777], ["H", "1a", 0.657, 0.702, 0.0408], ["H", "1a", 0.5973, 0.2704, 0.6114], ["H", "1a", 0.6525, 0.931, 0.5155], ["H", "1a", 0.6235, 0.0579, 0.1648], ["H", "1a", 0.6673, 0.533, 0.7479], ["H", "1a", 0.6422, 0.0949, 0.303], ["H", "1a", 0.7333, 0.3565, 0.8864], ["H", "1a", 0.7764, 0.5164, 0.2521], ["H", "1a", 0.7665, 0.8655, 0.2884], ["H", "1a", 0.8267, 0.8924, 0.8293], ["H", "1a", 0.8144, 0.0827, 0.9881], ["H", "1a", 0.8896, 0.8711, 0.6511], ["O", "1a", 0.144, 0.2689, 0.1347], ["O", "1a", 0.7548, 0.3641, 0.1042], ["O", "1a", 0.789, 0.0268, 0.7928], ["O", "1a", 0.9552, 0.6389, 0.866], ["N", "1a", 0.1572, 0.3305, 0.8875]], "relaxed_in": "r²SCAN+rVV10", "starting_structure": "a measured one from the Crystallography Open Database"}, "values": {"electron_mass_mₑ": 6.4, "electron_masses_by_direction_mₑ": {"at 9° from [1−10]": 3.5, "at 19° from c": 9.5, "at 23° from [11−1]": 14}, "electron_density_of_states_mass_mₑ": 7.1, "effective_density_of_conduction_states_at_300_K_per_cm3": 4.8e+20, "conduction_bottom_at": "zone-boundary point k = (0, 0, 0.5)", "distance_to_the_next_conduction_band_eV": 0.08, "hole_mass_mₑ": 6.5, "hole_masses_by_direction_mₑ": {"at 2° from [1−10]": 2.4, "at 12° from c": 24, "at 21° from [110]": "over 50"}, "hole_density_of_states_mass_mₑ": 8.1, "effective_density_of_valence_states_at_300_K_per_cm3": 5.8e+20, "valence_top_at": "zone-boundary point k = (0.5, 0, 0)", "distance_to_the_next_valence_band_eV": 0.08}, "ground_state": {"method": "r²SCAN+rVV10", "program": "dft", "energy_above_hull_meV_per_atom": 172, "magnetic_order": "none"}, "notes_on_the_results": {"notes": ["Holes, whose edge lies at the zone-boundary point k = (0.5, 0, 0): 2.40 mₑ at 2° from [1−10], 24.0 at 12° from c and 200 at 21° from [110], with a harmonic mean of 6.46. Their density-of-states mass, with all bands and valleys, is 8.14 mₑ. At the edge's own wavevector, the next band lies 0.28 eV lower. Among the states within 0.1 eV of the edge, that vertical distance falls to about 0.08 eV.", "The remaining notes are on the crystal's structure and ground state.", "Its volume ends 7% smaller than in the measured structure from which it began. The calculation leaves out thermal and zero-point expansion."], "on_the_method": {"known_error": "We have no test on crystals of molecules or on bands as narrow as its electrons' and holes', whose masses depend strongly on the functional, and whose real carriers often hop as small polarons."}}, "run_times": {"this_property": ["r²SCAN+rVV10 single point with band energies, 5 runs (59 atoms, 24 k-points): from 17 s (bands at 7 k-points) to 1.9 min (bands at 320 k-points) on 16 vCPUs, summing to 4.9 min.", "BoltzTraP2, band interpolation and Boltzmann transport (59 atoms, 8 bands, 333 irreducible k-points): 4 s on 4 vCPUs (AMD EPYC).", "Together these used 78 vCPU-minutes."]}}